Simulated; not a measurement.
{"formula": "K3Na(SeO4)2", "space_group": "P-3m1", "property": "electronic permittivity and Born charges", "method": {"name": "HSE06 perturbation theory, with the ions held, on the structure from r²SCAN", "program": "dft", "known_error": "In our tests of HSE06 on 19 crystals without moments, the electronic permittivity was typically 2% from the measured one, and at worst 35% too low."}, "notes": ["The indices and the reflectance, at normal incidence, hold well below the gap and above the vibrations, and the polarisability is by Clausius and Mossotti's relation. A single permittivity is a mean over directions, and the single index and the reflectance follow from the mean electronic permittivity. The principal indices are listed lowest first, and the birefringence is their spread.", "Tensors have x along a and y in the plane of a and b, and a Born tensor is that of the atom at its site's listed position, with a row for each direction of the field. An element's sites are numbered in the structure's order.", "The structure's stability wasn't tested in HSE06.", "The remaining notes are on the crystal's structure and ground state.", "A measured crystal that otherwise matches it is reported with a distortion to a lower symmetry, which the calculated one lacks.", "The gap in r²SCAN is typically 20 to 30% too narrow, by our tests."], "values": {"electronic_permittivity": 2.37, "refractive_index": 1.54, "principal_refractive_indices": [1.534, 1.534, 1.553], "birefringence": 0.019, "reflectance_below_the_gap": 0.045, "electronic_polarisability_Å3_per_formula_unit": 16.6, "electronic_permittivity_tensor": [[2.35, 0, 0], [0, 2.35, 0], [0, 0, 2.41]], "born_charges_e": [{"site": "K1", "mean": 1.2, "tensor": [[1.26, 0, 0], [0, 1.26, 0], [0, 0, 1.07]]}, {"site": "K2", "mean": 1.19, "tensor": [[1.13, 0, 0], [0, 1.13, 0], [0, 0, 1.32]]}, {"site": "Na", "mean": 1.3, "tensor": [[1.31, 0, 0], [0, 1.31, 0], [0, 0, 1.29]]}, {"site": "Se", "mean": 3.01, "tensor": [[2.97, 0, 0], [0, 2.97, 0], [0, 0, 3.08]]}, {"site": "O1", "mean": -1.27, "tensor": [[-0.96, 0, 0], [0, -0.96, 0], [0, 0, -1.89]]}, {"site": "O2", "mean": -1.39, "tensor": [[-1.65, 0.31, -0.27], [0.31, -1.29, 0.16], [-0.24, 0.14, -1.23]]}]}, "structure": {"cell": {"a": 5.84, "c": 7.478}, "sites": [["K", "1a", 0, 0, 0], ["K", "2d", "1/3", "2/3", 0.3373], ["Na", "1b", 0, 0, 0.5], ["Se", "2d", "1/3", "2/3", 0.778], ["O", "2d", "1/3", "2/3", 0.9956], ["O", "6i", 0.181, 0.819, 0.698]], "relaxed_in": "r²SCAN", "starting_structure": "a calculated one from the Materials Project"}, "ground_state": {"method": "r²SCAN", "program": "dft", "energy_above_hull_meV_per_atom": 0, "magnetic_order": "none"}, "run_times": {"this_property": ["HSE06 single point (14 atoms, 18 k-points): 11 s on 16 vCPUs (AMD EPYC).", "HSE06 DFPT permittivity and Born charges with their ground state (14 atoms, 18 k-points, further k-points of its own for the field's response): 30 s on 16 vCPUs (AMD EPYC).", "Together these used 11 vCPU-minutes."]}}